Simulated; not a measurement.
{"formula": "CdZnTeSe", "space_group": "I2_12_12_1", "property": "band gap", "method": {"name": "HSE06, without phonons or spin–orbit coupling, but for the values that name the coupling", "program": "dft", "known_error": "In our tests on 150 semiconductors to which it gave 1 to 4 eV, HSE06 missed the measured gap by 0.3 eV on average, and was up to about 1 eV too narrow in ionic ones."}, "notes": ["The change that spin–orbit coupling makes to the gap is from HSE06 made self-consistent with it.", "In our tests on 16 gaps under 4 eV, HSE06 with the coupling was 0.2 eV narrower than measured on average, and it can be 1 eV narrower in an ionic crystal."], "values": {"band_gap_eV": 1.64, "gap_type": "direct", "valence_top_at": "Γ", "conduction_bottom_at": "Γ", "least_direct_gap_eV": 1.64, "band_gap_with_spin_orbit_eV": 1.39, "least_direct_gap_with_spin_orbit_eV": 1.39}, "structure": {"cell": {"a": 6.113, "b": 6.133, "c": 11.994}, "sites": [["Cd", "4c", 0, 0.25, 0.1165], ["Zn", "4c", 0, 0.25, 0.6147], ["Te", "4a", 0.2758, 0, 0.25], ["Se", "4b", 0.25, 0.527, 0]], "relaxed_in": "r²SCAN+rVV10", "starting_structure": "a calculated one from the Open Quantum Materials Database"}, "ground_state": {"method": "r²SCAN+rVV10", "program": "dft", "energy_above_hull_meV_per_atom": 44, "band_gap_eV": 1.16, "band_gap_with_spin_orbit_eV": 0.95, "magnetic_order": "none"}, "run_times": {"this_property": ["HSE06 single point with band energies (8 atoms, 75 k-points, bands at 3 k-points): 42 s on 16 vCPUs (AMD EPYC).", "HSE06 single point (8 atoms, 16 k-points): 9 s on 16 vCPUs (AMD EPYC).", "HSE06+SOC single point (8 atoms, 16 k-points): 45 s on 16 vCPUs (AMD EPYC).", "Together these used 26 vCPU-minutes."]}}